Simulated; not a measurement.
{"formula": "CaYO(BO3)", "space_group": "Pnma", "property": "lattice thermal conductivity", "of": {"temperature_K": 300}, "method": {"name": "the phonons' Boltzmann equation with three-phonon, four-phonon and isotope scattering, and wave-like tunnelling between branches, on forces from r²SCAN", "program": "The DFT code, phono3py 4.13 and FourPhonon 1.3, with our own scripts for the force constants", "known_error": "In our test of r²SCAN near 300 K on 44 crystals that are bonded in three dimensions, it lay typically 13% above single crystals' measured values and 50% above polycrystals', and one in ten was off by a factor of 2."}, "notes": ["The crystal is taken as perfectly ordered, and any mixing of its elements on one kind of site, as in a solid solution, would usually lower the conductivity, and greatly if their masses differ widely.", "The conductivity is a mean over directions, for the perfect lattice as it is at 0 K, whether or not that survives to this temperature.", "The force constants were fitted to the forces in 50 randomly displaced supercells, with Born charges found by perturbation theory with r²SCAN.", "The strongest bonds set the cubic forces' share, which says little of a loosely held atom.", "The carriers' medians are weighted by the heat that each mode carries, and that of the free path needn't be the product of the other two. These medians follow whichever modes still carry the heat, so more scattering can raise them.", "Branches are counted from the lowest at each wavevector.", "The phonons' mesh has 165 wavevectors, and a listed mode's share of the heat is that of all its equivalent wavevectors together. The modes nearest Γ also stand for the longer waves that the mesh misses, so their shares, and those of the lowest frequencies, depend on the mesh.", "Tunnelling between branches is in the conductivity, and is left out of the shares of the heat and of the medians.", "An element's sites are numbered in the order in which the structure lists them.", "Wavevectors q are in the reciprocal axes of the conventional cell.", "The remaining notes are on the crystal's structure and ground state.", "The gap in r²SCAN is typically 20 to 30% too narrow, by our tests."], "structure": {"cell": {"a": 10.445, "b": 3.58, "c": 9.599}, "sites": [["Ca", "4c", 0.0834, 0.25, 0.1698], ["Y", "4c", 0.1126, 0.25, 0.5875], ["B", "4c", 0.1997, 0.25, 0.8685], ["O", "4c", 0.0065, 0.25, 0.3856], ["O", "4c", 0.0676, 0.25, 0.8511], ["O", "4c", 0.2511, 0.25, 0.0006], ["O", "4c", 0.2761, 0.25, 0.7502]], "relaxed_in": "r²SCAN", "starting_structure": "a calculated one from the Materials Project"}, "values": {"conductivity_W_per_m_K": 5.2, "conductivity_by_axis_W_per_m_K": {"a": 3.8, "b": 7.4, "c": 4.3}, "isotopically_pure_conductivity_W_per_m_K": 5.3, "conductivity_in_100_nm_grains_W_per_m_K": 3.8, "conductivity_by_axis_within_one_100_nm_grain_W_per_m_K": {"a": 2.8, "b": 5.8, "c": 3.0}, "frequency_below_which_heat_is_carried_in_100_nm_grains_cm-1": {"50%": 99, "90%": 254}, "percent_of_heat_by_the_lowest_three_branches_in_100_nm_grains": 43, "lattice_thermal_diffusivity_mm2_per_s": 2.3, "isochoric_heat_capacity_MJ_per_m3_K": 2.26, "heat_carriers": {"median_free_path_nm": 22, "median_speed_km_per_s": 3.1, "median_lifetime_ps": 6.0, "percent_of_heat_capacity_that_carries_half_the_heat": 1.1}, "frequency_below_which_heat_is_carried_cm-1": {"50%": 77, "90%": 224}, "percent_of_heat_by_frequency_cm-1": {"0 to 50": 24, "50 to 100": 38, "100 to 150": 15, "150 to 200": 10, "200 to 250": 6, "250 to 300": 3, "over 300": 5}, "percent_of_heat_by_branch": {"1": 23, "2": 19, "3": 11, "4": 10, "5": 5, "6": 2, "7 to 84": 29}, "modes_that_carry_the_most_heat": [{"branch": 1, "at": "q = (0, 0, 1/5)", "equivalent_wavevectors": 2, "frequency_cm-1": 22, "speed_km_per_s": 3.1, "lifetime_ps": 140, "percent_of_heat": 5.3}, {"branch": 1, "at": "q = (0, 1/11, 0)", "equivalent_wavevectors": 2, "frequency_cm-1": 27, "speed_km_per_s": 3.2, "lifetime_ps": 70, "percent_of_heat": 3.7}, {"branch": 4, "at": "q = (1/3, 0, 0)", "equivalent_wavevectors": 2, "frequency_cm-1": 77, "speed_km_per_s": 6.6, "lifetime_ps": 12, "percent_of_heat": 3.6}, {"branch": 3, "at": "q = (0, 1/11, 1/5)", "equivalent_wavevectors": 4, "frequency_cm-1": 66, "speed_km_per_s": 5.8, "lifetime_ps": 12, "percent_of_heat": 3.5}, {"branch": 3, "at": "q = (0, 1/11, 0)", "equivalent_wavevectors": 2, "frequency_cm-1": 55, "speed_km_per_s": 6.4, "lifetime_ps": 13, "percent_of_heat": 2.7}, {"branch": 2, "at": "q = (1/3, 1/11, 1/5)", "equivalent_wavevectors": 8, "frequency_cm-1": 59, "speed_km_per_s": 4.0, "lifetime_ps": 8.7, "percent_of_heat": 2.4}, {"branch": 5, "at": "q = (1/3, 0, 1/5)", "equivalent_wavevectors": 4, "frequency_cm-1": 91, "speed_km_per_s": 5.9, "lifetime_ps": 6.0, "percent_of_heat": 2.2}, {"branch": 2, "at": "q = (0, 0, 1/5)", "equivalent_wavevectors": 2, "frequency_cm-1": 33, "speed_km_per_s": 4.7, "lifetime_ps": 24, "percent_of_heat": 2.0}], "heat_capacity_weighted_anharmonic_linewidth_percent_of_frequency": 1.6, "cubic_forces_at_classical_thermal_displacements_percent_of_harmonic": 13, "four_phonon_percent_of_heat_carrying_phonons_scattering": 11, "tunnelling_percent_of_conductivity": 8}, "ground_state": {"method": "r²SCAN", "program": "dft", "energy_above_hull_meV_per_atom": 0, "magnetic_order": "none"}, "notes_on_the_results": {"notes": ["The conductivity would be 14% higher without four-phonon scattering, and 1% lower in the relaxation-time approximation.", "Our own correction for the longest sound waves, which phono3py's mesh samples poorly, gives 14% of the conductivity.", "The grains' walls are taken to scatter every phonon. The conductivity in grains includes 0.42 W/(m K) of tunnelling, which was calculated again with the walls' scattering added to the modes' widths. The values by axis within one grain include tunnelling.", "Tunnelling isn't calculated again for the mean values without four-phonon scattering and with one isotope of each element, but is held at 0.42 W/(m K).", "By the fitted force constants, the lowest optical mode at Γ is 71 cm⁻¹, moving the atoms mostly along b, with 66% of its kinetic energy on Y and 24% on O (10% on O1); and the lowest mode of the waves that double the cell, at q = (1/2, 0, 0), is 47 cm⁻¹, moving the atoms mostly along b, with 50% of its kinetic energy on Y, 29% on O and 17% on Ca. A mode can be low because its atoms are heavy, so these shares needn't show which atom is held most loosely.", "A separate calculation of its harmonic spectrum, by frozen waves, found no imaginary mode at its own wavevectors."]}, "run_times": {"this_property": ["Drawing of randomly displaced supercells: 3 s on 4 vCPUs (AMD EPYC).", "r²SCAN single point, 54 runs: from 8 s (140 atoms, 1 k-point) to 36 s (140 atoms, 2×2×2 k-mesh) on 16 vCPUs (AMD EPYC), summing to 13 min.", "r²SCAN DFPT permittivity and Born charges with their ground state (28 atoms, 32 k-points, further k-points of its own for the field's response): 62 s on 4 vCPUs (Intel Xeon 6975P-C).", "phono3py and FourPhonon, phonon Boltzmann transport with three-phonon scattering and randomly sampled four-phonon processes, after a fit of force constants to given forces (28 atoms, 165 three-phonon q-points): 5.8 min on 16 vCPUs (AMD EPYC).", "Together these used 5.1 vCPU-hours."]}}